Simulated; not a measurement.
{"material": "amorphous Y₂O₃", "defect": "interstitial Ni", "method": "These results are calculated by density functional theory, in the hybrid HSE06 unless a key names another functional. The film is modelled by 6 periodic cells, with no surface, which were chosen from 12 for a low energy and a wide gap. First the learned potential PET-MAD-S 1.6 quenched them from the melt at about 600 K/ps, with springs to keep hot anions from pairing. r²SCAN then aged each by keeping whichever of over 100 local disturbances lowered it, and r²SCAN+rVV10 relaxed it to zero stress. Plain r²SCAN then relaxed its atoms once more. Each site is a random hollow of a cell. The film only relaxes about the defect, and isn't melted or annealed with it, so an impurity that was there during growth may be bonded otherwise. The search can move the defect by a bond or more, and to another place at each charge. Our plane-wave PAW DFT code relaxed each charge at fixed volume and spin, first in r²SCAN (500 eV) from distorted starts and from the neighbouring charges' structures, and then in HSE06 (450 eV) from the best of those, and at some sites also from the bond that two holes make in the cell with nothing added, at the k-point (¼, ¼, ¼), with Γ too for the band edges. Spin–orbit coupling and zero-point motion are left out. Charged cells have Kumagai and Oba's correction, and vertical levels that of Gake et al., both in our own code, with the film's dielectric constants from perturbation theory in r²SCAN, at Γ in one to three of its cells. A carrier that is trapped away from the defect gets a point charge of its own, even in a neutral cell. Where such a neutral has one pair and no spin, the defect's point charge is shifted by the dipole of the ions' moves. With a distant carrier the correction is rough, and can be off by more than the error stated below.", "known_error": "In our tests, mostly on vacancies, H and main-group guests in oxides and nitrides, a site's thermodynamic level in HSE06 moved by 0.05 eV in VASP at the same structures (root mean square), by 0.2 in a cell four times as large, and by 0.2 with 60% more starts, which moved a mean of six sites by 0.1. Most hardly moved, and a few by 1 eV or more. Those starts moved HSE06's vertical levels by 0.4 eV, and formation energies in both HSE06 and r²SCAN by 0.2, apart from two sites in Si₃N₄. Where we compared them, HSE06's gaps of such cells lay from about 1.5 eV under measured ones (SiO₂ and AlN) to about 1 over (Nb₂O₅), so whether a level near an edge is in a real film's gap isn't settled.", "check_against_measurements": "In HSE06, eleven vertical levels in amorphous oxides were 0.9 eV from measured absorption, photoemission and detrapping energies (root mean square), which misses our bar of 0.6, though an absorption also has the attraction that these leave out. The error in a change was 1.2 eV, against 2.1 for predicting none. HSE06's thermodynamic levels in two silicate glasses failed against redox potentials in melts: under 80% of pairs were in order, and changes were worse than predicting none. A melt compensates each charge and these cells don't, and the errors follow the defect's charge, by about 1 eV for each unit.", "definitions": "A level is the Fermi level at which two relaxed charges are equal in energy, whatever barrier lies between them. A vertical level keeps the atoms of its first charge, and has no attraction between electron and hole. Each method's edges are its own highest filled and lowest empty levels of the same cell with nothing added. They can be tail states, and they and the film's own traps can lie on the miscoordinated atoms that a fast quench leaves. U is the level at which a charge gains an electron less that at which it loses one. It is given only at sites where every carrier is on or beside the defect, and the spin on the Ni changes in both steps with no bond between anions made or broken, so its mean needn't be the difference of the mean levels. A carrier counts as spread if under about half of it lies in a sphere of 15 atoms' volume. So small a cell can't hold a shallow, hydrogen-like state. A state with no unpaired electron is spin-restricted. Some vertical levels' final states were also tried with two unpaired electrons, of parallel or opposed spins, and the lowest that is on or beside the defect counts. Each method has its own state of each charge, which is the lowest that it found before any correction, except that one with a spread carrier has to be 0.7 eV lower to count, and one with a carrier trapped elsewhere 0.5 eV. Charges that weren't tried can be lower, as the film itself can trap further carriers. A bond is any contact within 0.45 Å of the covalent radii's sum that no third atom bridges at over 80°. But two cations, or two anions, that have two N or O neighbours in common count as bonded only if they share a filled orbital near the gap. Formation energies have the Fermi level at the method's own valence edge, and exchange atoms with fcc Ni. They leave out what the glass itself gained, where undoing the defect shows a gain. If the Ni held all the change, its formal valence would be the charge. An atom's spin or share is that in its Voronoi cell. Where a state lists contacts between the film's cations, two that have an N or O neighbour in common appear only if they share a filled orbital near the gap. A real bond can be missing from that list.", "charges_tried": ["+4", "+3", "+2", "+1", "0"], "site": "4 of 6", "place_angstrom": [8.59, 0.16, 4.48], "the_host_cells_atoms_by_number_of_bonds_in_r2scan": {"O": {"3": 7, "4": 48, "5": 8}, "Y": {"5": 6, "6": 29, "7": 7}}, "structure_before_relaxing_made_from_the_r2scan_host": {"lattice_angstrom": [[11.594, -0.158, -0.03], [-0.158, 11.712, -0.091], [-0.03, -0.091, 11.628]], "positions_angstrom": {"O1": [4.39, 6.68, 3.9], "O2": [10.88, 5.79, 2.07], "O3": [1.93, 5.05, 7.48], "O4": [9.68, 0.1, 11.37], "O5": [0.72, 8.98, 9.62], "O6": [5.37, 1.79, 9.56], "O7": [0.29, 10.9, 3.52], "O8": [0.18, 8.76, 1.19], "O9": [7.73, 2.77, 11.01], "O10": [10.01, 2.57, 5.03], "O11": [1.14, 5.57, 4.32], "O12": [6.66, 1.87, 1.87], "O13": [0.48, 2.6, 2.66], "O14": [7.68, 0.02, 6.76], "O15": [8.54, 6.79, 9.41], "O16": [3.58, 3.66, 2.06], "O17": [2.38, 5.71, 10.26], "O18": [1.54, 11.53, 9.18], "O19": [6.56, 8.72, 9.88], "O20": [8.72, 8.84, 0.97], "O21": [1.76, 1.7, 5.58], "O22": [1.97, 10.77, 6.44], "O23": [4.76, 10.24, 6.23], "O24": [10.82, 11.15, 5.95], "O25": [6.28, 10.77, 0.53], "O26": [9.21, 3.2, 2.23], "O27": [9.63, 9.56, 9.36], "O28": [0.84, 0.33, 0.73], "O29": [6.23, 0.5, 4.26], "O30": [7.48, 0.05, 9.66], "O31": [5.68, 4.64, 11.5], "O32": [7.42, 6.74, 3.65], "O33": [5.56, 7.8, 0.81], "O34": [5.82, 6.02, 9.13], "O35": [4.19, 10.88, 9.27], "O36": [10.77, 8.25, 3.87], "O37": [3.43, 8.11, 9.63], "O38": [5.31, 9.52, 3.33], "O39": [3.22, 0.29, 3.03], "O40": [2.27, 8.83, 3.68], "O41": [8.28, 9.53, 3.79], "O42": [7.39, 3.72, 4.83], "O43": [11.19, 6.35, 10.61], "O44": [7.76, 6.03, 6.47], "O45": [10.81, 8.04, 6.69], "O46": [4.17, 4.03, 8.59], "O47": [10.67, 3.0, 10.52], "O48": [2.32, 2.97, 11.19], "O49": [10.62, 0.36, 8.65], "O50": [9.75, 0.49, 2.88], "O51": [7.94, 8.93, 6.53], "O52": [10.19, 5.5, 5.2], "O53": [8.29, 3.45, 8.44], "O54": [8.42, 5.64, 0.22], "O55": [2.51, 6.45, 1.53], "O56": [10.79, 5.18, 8.13], "O57": [5.07, 7.06, 6.66], "O58": [4.27, 4.22, 5.29], "O59": [1.73, 2.42, 8.47], "O60": [4.15, 0.89, 0.37], "O61": [2.11, 7.94, 6.68], "O62": [3.02, 9.3, 0.65], "O63": [4.23, 1.31, 7.05], "Y64": [3.68, 6.21, 8.37], "Y65": [5.33, 0.02, 2.38], "Y66": [9.11, 1.6, 9.6], "Y67": [3.55, 0.23, 5.35], "Y68": [3.92, 8.02, 2.21], "Y69": [0.77, 7.26, 2.89], "Y70": [1.0, 4.16, 9.49], "Y71": [9.22, 10.59, 7.34], "Y72": [4.72, 9.48, 10.86], "Y73": [3.13, 3.23, 6.86], "Y74": [3.54, 4.79, 0.21], "Y75": [6.14, 3.82, 9.36], "Y76": [6.92, 7.51, 7.88], "Y77": [3.85, 8.34, 5.41], "Y78": [7.03, 8.42, 2.4], "Y79": [6.1, 5.54, 5.08], "Y80": [0.47, 6.19, 6.41], "Y81": [2.49, 9.68, 8.36], "Y82": [11.37, 10.82, 10.29], "Y83": [10.52, 1.73, 1.11], "Y84": [9.99, 10.01, 2.58], "Y85": [6.73, 6.69, 10.93], "Y86": [9.45, 4.77, 9.9], "Y87": [1.67, 7.62, 11.09], "Y88": [0.85, 0.73, 7.45], "Y89": [3.23, 1.34, 9.87], "Y90": [10.04, 7.06, 0.66], "Y91": [11.47, 1.03, 4.34], "Y92": [8.06, 10.09, 10.83], "Y93": [10.78, 4.19, 3.5], "Y94": [8.01, 1.88, 3.8], "Y95": [0.48, 9.55, 5.36], "Y96": [1.67, 10.49, 1.93], "Y97": [2.44, 1.93, 1.51], "Y98": [6.29, 1.05, 11.37], "Y99": [8.94, 4.13, 6.38], "Y100": [6.71, 10.37, 5.14], "Y101": [7.39, 3.91, 1.21], "Y102": [3.11, 4.91, 3.69], "Y103": [10.52, 7.62, 8.84], "Y104": [9.03, 7.47, 5.1], "Y105": [5.82, 0.15, 8.03], "Ni106": [8.59, 0.16, 4.48]}}, "gap_in_hse06_ev": 5.15, "gap_in_r2scan_ev": 4.18, "levels": [{"charges": "+4/+3", "above_valence_edge_in_hse06_ev": 1.55, "below_conduction_edge_in_hse06_ev": 3.6, "above_valence_edge_in_r2scan_ev": 0.36, "notes_on_hse06": ["Here a carrier lies mainly on the film's atoms beyond the defect's first neighbours at charge +4, in a trap that the film has anyway or that the defect made."]}, {"charges": "+3/+2", "above_valence_edge_in_hse06_ev": 0.52, "below_conduction_edge_in_hse06_ev": 4.64, "above_valence_edge_in_r2scan_ev": 0.15}, {"charges": "+2/+1", "above_valence_edge_in_hse06_ev": 2.17, "below_conduction_edge_in_hse06_ev": 2.99, "above_valence_edge_in_r2scan_ev": 1.32}, {"charges": "+1/0", "above_valence_edge_in_hse06_ev": 3.5, "below_conduction_edge_in_hse06_ev": 1.65, "above_valence_edge_in_r2scan_ev": 2.42}, {"charges": "+4/+2", "above_valence_edge_in_hse06_ev": 1.03, "below_conduction_edge_in_hse06_ev": 4.12, "above_valence_edge_in_r2scan_ev": 0.26, "notes_on_hse06": ["Here a carrier lies mainly on the film's atoms beyond the defect's first neighbours at charge +4, in a trap that the film has anyway or that the defect made."]}], "vertical_levels": [{"from_charge": "+3", "to_charge": "+2", "above_valence_edge_in_hse06_ev": 1.82, "below_conduction_edge_in_hse06_ev": 3.33}, {"from_charge": "+2", "to_charge": "+1", "above_valence_edge_in_hse06_ev": 3.92, "below_conduction_edge_in_hse06_ev": 1.23}, {"from_charge": "+1", "to_charge": "+2", "above_valence_edge_in_hse06_ev": 0.83, "below_conduction_edge_in_hse06_ev": 4.32}, {"from_charge": "+1", "to_charge": "0", "above_valence_edge_in_hse06_ev": 4.92, "below_conduction_edge_in_hse06_ev": 0.23}, {"from_charge": "0", "to_charge": "+1", "above_valence_edge_in_hse06_ev": 2.41, "below_conduction_edge_in_hse06_ev": 2.74}], "u_by_charge_in_hse06_ev": {"+2": 1.65, "+1": 1.34}, "states_in_hse06": [{"charge": "+4", "unpaired_electrons": 2, "carriers": "some trapped elsewhere in the film", "lowest_of_the_charges_tried_at_fermi_levels": "below 1.03 eV", "formation_energy_in_r2scan_ev": -2.73, "correction_included_in_hse06_ev": 1.79, "bonds_of_the_added_Ni": "O at 1.91, O at 1.95, O at 1.96, O at 2.08 Å", "new_bonds_between_anions": ["O46–O58 at 1.46 Å"], "atoms_with_most_spin": [{"atom": "Ni106", "spin": 1.71}], "trapped_pairs": [{"what": "two holes, in a new bond", "mainly_on": [{"atom": "O46", "from_the_added_atom_angstrom": 5.8, "bonds": "O at 1.47, Y at 2.29, Y at 2.43, Y at 2.67 Å"}, {"atom": "O58", "from_the_added_atom_angstrom": 6.1, "bonds": "O at 1.47, Y at 2.23, Y at 2.26, Y at 2.38 Å"}]}], "other_minima": [{"uncorrected_energy_over_this_in_hse06_ev": 0.65, "unpaired_electrons": 2, "carriers": "on or beside the defect"}, {"uncorrected_energy_over_this_in_hse06_ev": 0.9, "unpaired_electrons": 4}, {"uncorrected_energy_over_this_in_hse06_ev": 0.9, "unpaired_electrons": 2}], "unpaired_electrons_tried_in_either_method": [0, 2, 4], "starts": {"HSE06": 6, "r²SCAN": 42}, "failed_starts_in_either_method": {"It passed its time limit.": 1}, "largest_force_ev_per_angstrom": 0.027, "relaxed_positions_of_atoms_that_moved_over_0.15_angstrom": {"O5": [0.71, 8.81, 9.68], "O6": [5.03, 1.99, 9.51], "O8": [0.14, 8.91, 1.12], "O9": [7.61, 2.83, 10.89], "O10": [9.9, 2.36, 5.19], "O14": [7.82, -0.07, 6.83], "O17": [2.49, 5.62, 10.21], "O18": [1.22, 11.44, 9.28], "O22": [1.84, 10.77, 6.54], "O24": [10.65, 11.23, 5.86], "O29": [6.5, 0.44, 4.14], "O30": [7.3, 0.14, 9.72], "O34": [5.65, 5.84, 9.03], "O35": [4.04, 10.93, 9.29], "O42": [7.47, 3.78, 4.71], "O45": [10.72, 8.23, 6.77], "O46": [4.8, 4.48, 6.72], "O49": [10.23, 0.62, 8.15], "O57": [5.08, 7.25, 6.66], "O59": [1.82, 2.35, 8.57], "O63": [4.36, 1.35, 6.84], "Y64": [3.63, 6.37, 8.2], "Y71": [9.3, 10.21, 7.39], "Y73": [3.03, 3.05, 6.89], "Y81": [2.34, 9.64, 8.42], "Y82": [11.4, 10.48, 10.68], "Y89": [3.0, 1.14, 10.12], "Y94": [8.02, 1.92, 3.62], "Y97": [2.48, 1.97, 1.66], "Y98": [6.11, 1.13, 11.33], "Ni106": [9.4, 0.98, 6.4]}}, {"charge": "+3", "unpaired_electrons": 3, "carriers": "on or beside the defect", "formation_energy_in_r2scan_ev": -2.36, "correction_included_in_hse06_ev": 1.26, "bonds_of_the_added_Ni": "O at 1.80, O at 1.81, O at 1.83, O at 1.97 Å", "atoms_with_most_spin": [{"atom": "Ni106", "spin": 1.99}, {"atom": "O14", "spin": 0.31, "from_the_added_atom_angstrom": 1.8, "bonds": "Ni at 1.80, Y at 2.32, Y at 2.39, Y at 2.66 Å"}, {"atom": "O49", "spin": 0.24, "from_the_added_atom_angstrom": 1.8, "bonds": "Ni at 1.83, Y at 2.17, Y at 2.25, Y at 2.52 Å"}, {"atom": "O10", "spin": 0.22, "from_the_added_atom_angstrom": 1.8, "bonds": "Ni at 1.81, Y at 2.37, Y at 2.47, Y at 2.57, Y at 2.82 Å"}], "other_minima": [{"uncorrected_energy_over_this_in_hse06_ev": 0.14, "unpaired_electrons": 3}, {"uncorrected_energy_over_this_in_hse06_ev": 0.19, "unpaired_electrons": 3}, {"uncorrected_energy_over_this_in_hse06_ev": 0.42, "unpaired_electrons": 1}, {"uncorrected_energy_over_this_in_hse06_ev": 2.85, "unpaired_electrons": 3, "carriers": "some trapped elsewhere in the film"}], "unpaired_electrons_tried_in_either_method": [1, 3], "starts": {"HSE06": 5, "r²SCAN": 39}, "largest_force_ev_per_angstrom": 0.038, "relaxed_positions_of_atoms_that_moved_over_0.15_angstrom": {"O10": [9.92, 2.33, 5.28], "O14": [7.95, 0.07, 6.59], "O18": [1.29, 11.47, 9.27], "O24": [10.63, 11.28, 5.86], "O45": [10.59, 8.36, 6.77], "O49": [10.26, 0.77, 8.06], "O51": [7.78, 8.95, 6.53], "O61": [1.94, 7.98, 6.59], "O63": [4.38, 1.31, 6.9], "Y71": [9.31, 10.16, 7.37], "Y82": [11.46, 10.54, 10.66], "Y89": [3.13, 1.23, 9.99], "Y91": [11.6, 1.03, 4.23], "Ni106": [9.49, 0.98, 6.41]}}, {"charge": "+2", "unpaired_electrons": 2, "carriers": "on or beside the defect", "lowest_of_the_charges_tried_at_fermi_levels": "above 1.03 eV and below 2.17 eV", "formation_energy_in_r2scan_ev": -2.21, "correction_included_in_hse06_ev": 0.65, "bonds_of_the_added_Ni": "O at 1.91, O at 1.95, O at 1.97, O at 2.05 Å", "atoms_with_most_spin": [{"atom": "Ni106", "spin": 1.7}], "other_minima": [{"uncorrected_energy_over_this_in_hse06_ev": 0.19, "unpaired_electrons": 2}], "unpaired_electrons_tried_in_either_method": [0, 2], "starts": {"HSE06": 2, "r²SCAN": 22}, "largest_force_ev_per_angstrom": 0.041, "relaxed_positions_of_atoms_that_moved_over_0.15_angstrom": {"O10": [9.95, 2.39, 5.19], "O14": [7.84, -0.03, 6.78], "O18": [1.31, 11.48, 9.26], "O24": [10.65, 11.25, 5.84], "O29": [6.42, 0.46, 4.18], "O45": [10.62, 8.3, 6.77], "O49": [10.26, 0.62, 8.15], "O61": [1.97, 7.99, 6.6], "O63": [4.37, 1.32, 6.9], "Y71": [9.3, 10.23, 7.37], "Y82": [11.45, 10.57, 10.61], "Y89": [3.14, 1.24, 9.97], "Ni106": [9.45, 1.0, 6.39]}}, {"charge": "+1", "unpaired_electrons": 1, "carriers": "on or beside the defect", "lowest_of_the_charges_tried_at_fermi_levels": "above 2.17 eV and below 3.50 eV", "formation_energy_in_r2scan_ev": -0.89, "correction_included_in_hse06_ev": 0.24, "bonds_of_the_added_Ni": "O at 1.88, O at 1.95, O at 2.14, Y at 2.87 Å", "atoms_with_most_spin": [{"atom": "Ni106", "spin": 0.95}], "other_minima": [{"uncorrected_energy_over_this_in_hse06_ev": 0.08, "unpaired_electrons": 1}], "unpaired_electrons_tried_in_either_method": [1, 3], "starts": {"HSE06": 2, "r²SCAN": 17}, "largest_force_ev_per_angstrom": 0.01, "relaxed_positions_of_atoms_that_moved_over_0.15_angstrom": {"O24": [10.67, 11.33, 5.92], "O45": [10.62, 8.33, 6.78], "O61": [1.97, 8.0, 6.58], "Y71": [9.31, 10.31, 7.4], "Ni106": [9.22, 1.02, 6.1]}}, {"charge": "0", "unpaired_electrons": 0, "carriers": "on or beside the defect", "lowest_of_the_charges_tried_at_fermi_levels": "above 3.50 eV", "formation_energy_in_r2scan_ev": 1.53, "bonds_of_the_added_Ni": "O at 1.83, O at 1.90, Y at 2.67, Y at 3.44 Å", "unpaired_electrons_tried_in_either_method": [0, 2], "starts": {"HSE06": 1, "r²SCAN": 16}, "largest_force_ev_per_angstrom": 0.016, "relaxed_positions_of_atoms_that_moved_over_0.15_angstrom": {"O42": [7.39, 3.81, 4.68], "Y71": [9.34, 10.47, 7.35], "Ni106": [8.94, 1.28, 6.09]}}]}